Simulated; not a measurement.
{"title": "C(CH₃)₃* → H* + CH₂C(CH₃)₂(g), at two bonded surface atoms (In–C(CH₃)₃ and bare P) on InP(111)A-2×2", "sort": "β-hydride elimination", "process": "epitaxy on InP from the vapour, or its doping, pretreatment or contamination", "equation": "C(CH₃)₃* → H* + CH₂C(CH₃)₂(g)", "surface": "InP(111)A-2×2: one In vacancy in each 2×2 unit. It is clean but for the reacting site. The site is two bonded surface atoms (In and P), of which the first bears C(CH₃)₃ and the second nothing. In the equation, * marks a group on the surface.", "series": [{"series": "β-hydride elimination, as the face changes (reaction: C(CH₃)₃* → H* + CH₂C(CH₃)₂(g); crystal: InP; cover of the other sites: none; other atom's group: nothing)", "what_changes": "the face", "here": "(111)A-2×2, at two bonded surface atoms (In–C(CH₃)₃ and bare P)"}, {"series": "β-hydride elimination, as the reaction changes (crystal: InP; face: (111)A-2×2; cover of the other sites: none; site: two bonded surface atoms; other atom's group: nothing)", "what_changes": "the reaction", "here": "C(CH₃)₃* → H* + CH₂C(CH₃)₂(g), at two bonded surface atoms (In–C(CH₃)₃ and bare P)"}, {"series": "β-hydride elimination, as the crystal changes (reaction: C(CH₃)₃* → H* + CH₂C(CH₃)₂(g); face: (111)A-2×2; cover of the other sites: none; site: two bonded surface atoms; other atom's group: nothing)", "what_changes": "the crystal", "here": "InP, at two bonded surface atoms (In–C(CH₃)₃ and bare P)"}], "method": {"slab": "The slab has 8 atomic layers, and was built at the bulk's r²SCAN+rVV10 lattice constants. Its lowest two layers are held, as is the underside's ending of H on three dangling bonds in four. The top's reconstruction and cover were chosen, and weren't tested against others. For this record DFT relaxed all but the 33 held atoms of the slab's 115 (In₄₅P₄₈C₄H₁₈), in a periodic cell of 14.42 by 14.42 Å at 60° (1.80 nm²) that is 30 Å high.", "dft": "Plane-wave PAW DFT in our DFT code, with a cutoff of 510 eV (around which the plane waves fade out), a 2×2 mesh of k-points shifted from Γ by 0.5 and 0.5 of a step, Gaussian smearing of 0.02 eV and a dipole correction. Each gas is one molecule in a box, at the same cutoff. Structures were converged on r²SCAN+rVV10's own forces, to 0.03 eV/Å unless a doubt says otherwise, by our optimiser, in which a learned potential only chooses the next point. Each energy is then a single point with a search for lower electronic states, magnetic ones included. The values in HSE06-D3(BJ), rev-vdW-DF2 and RPBE are such single points on r²SCAN+rVV10's structures, and not those methods' own minima or saddles. RPBE has no dispersion term, so can put a state that dispersion binds, as it does a large adsorbed molecule, far too high.", "search": "Paths were searched with the potential PET-MAD (PET-MAD-S 1.6, learned from r²SCAN without spin), with D3(BJ) added. From 12 choices of reacting atoms it relaxed 106 poses with the bonds half made, tried to climb from 16 of them to saddles, and drove the bonds from 26 other starts, and found 4 paths, repeats included. The choices were of these sorts: the group's β H atom goes to the In atom that bore the alkyl; the group's β H atom goes to a surface P atom that is bonded to its site; the group's β H atom goes to a surface In atom that is two bonds from its site. 3 of the lowest paths were then tried in DFT. The record gives one that runs downhill from the gas if there is one, and otherwise the lowest, preferring those without side reactions. Each saddle has a negative curvature in DFT, and was followed down on both sides. A lower path, or another reaction altogether, may exist.", "zero_point_terms": "They are harmonic, from the vibrations of 17 atoms at and around the reacting bonds, with all the others held. Each is for r²SCAN+rVV10's own states, and needn't suit a method whose value is between others.", "warnings": "The optimiser's points go through the program's interface for dynamics, which can warn of a trajectory's energy whenever the search jumps to an unrelated structure. A real change of electronic state at a given structure shows against its single point, and is then listed as a doubt."}, "known_errors": ["Too few measurements were found to check this sort of step. Against 2 barriers to ethylene's leaving from ethyl groups on Si(001), with and without Ge, with zero-point terms added and the lowest of our mechanisms for each, r²SCAN+rVV10 was off by 0.06 eV on average (3% of their mean size), and too high in 1. On the same structures the error was 0.17 eV (9%) in HSE06-D3(BJ), 0.16 eV (8%) in rev-vdW-DF2, 0.59 eV (31%) in RPBE. Both references rest on desorption peaks with an assumed prefactor, and are uncertain by about 15%.", "In 94 random steps of this kind, a second search with two to four times the tries found a path more than 0.1 eV lower, or one with no barrier, in 6, where barriers averaged 1.0 eV. Six slower ones hadn't ended, and neither search can find a mechanism that wasn't among its routes.", "On our structures, mostly of non-metals, VASP's single points repeated 133 of r²SCAN+rVV10's barriers to 0.008 eV on average (1% of their mean size), and 159 reaction energies to 0.012 eV (1%). A finer k-mesh moved such values by under 0.01 eV on average (under 1%), and by 0.17 eV at most.", "Energies are electronic ones, extrapolated to no smearing, with no zero-point, thermal or entropy terms and no spin–orbit coupling. They hold for this slab and coverage, and the slab's size wasn't varied for this case."], "doubts": ["Some of these results are doubtful; see the notes after them."], "reacting_bonds": {"site_and_mechanism": "the group's β H atom goes to the In atom that bore the alkyl", "bonds_to_form": ["H114–In4"], "bonds_to_break": ["C112–H114", "In4–C103"], "bonds_free_to_break_or_stay": ["In4–C112"]}, "outcome": "One saddle was found on the path.", "values": [{"quantity": "barrier, for a part of the step", "definition": "The energy of the saddle less that of the path's start. In rev-vdW-DF2 and RPBE, another of the path's saddles or minima gives a larger value, which is the one given.", "eV": {"r²SCAN+rVV10": 1.48, "HSE06-D3(BJ)": 1.6, "rev-vdW-DF2": 1.28, "RPBE": 1.24}, "agreement": "The slab's 3 methods with dispersion span 0.32 eV, or 22% of r²SCAN+rVV10's value.", "zero_point_term_to_add_eV": {"r²SCAN+rVV10": -0.19}}, {"quantity": "reverse barrier, for a part of the step", "definition": "The energy of the saddle less that of the path's end.", "eV": {"r²SCAN+rVV10": 0.87, "HSE06-D3(BJ)": 0.87, "rev-vdW-DF2": 0.71, "RPBE": 0.64}, "agreement": "The slab's 3 methods with dispersion span 0.16 eV, or 18% of r²SCAN+rVV10's value.", "zero_point_term_to_add_eV": {"r²SCAN+rVV10": -0.09}}, {"quantity": "reaction energy", "definition": "The energy of the products apart less that of the surface before the step. It's negative where the step releases energy. The surface after was relaxed from this path's end, and may not be in its lowest form.", "eV": {"r²SCAN+rVV10": 1.25, "HSE06-D3(BJ)": 1.33, "rev-vdW-DF2": 1.17, "RPBE": 0.53}, "agreement": "The slab's 3 methods with dispersion agree on the sign, and span 0.16 eV, or 13% of r²SCAN+rVV10's value. RPBE, without dispersion, has the same sign as r²SCAN+rVV10.", "zero_point_term_to_add_eV": {"r²SCAN+rVV10": -0.17}}, {"quantity": "reaction energy to the lowest product found", "definition": "The same equation's energy, to the lowest product found, which DFT relaxed from a like state that this or another case had reached on the same face. This case's series take this value. In it In4 is bonded to P13, P14 and P17; H114 is bonded to P17.", "eV": {"r²SCAN+rVV10": 0.78, "HSE06-D3(BJ)": 0.69, "rev-vdW-DF2": 0.76, "RPBE": 0.13}, "agreement": "The slab's 3 methods with dispersion agree on the sign, and span 0.09 eV, or 12% of r²SCAN+rVV10's value. RPBE, without dispersion, has the same sign as r²SCAN+rVV10."}, {"quantity": "reaction energy before anything leaves", "definition": "The energy of the path's end less that of the surface before the step.", "eV": {"r²SCAN+rVV10": 0.52, "HSE06-D3(BJ)": 0.54, "rev-vdW-DF2": 0.57, "RPBE": 0.6}, "agreement": "The slab's 3 methods with dispersion agree on the sign, and span 0.05 eV, or 10% of r²SCAN+rVV10's value. RPBE, without dispersion, has the same sign as r²SCAN+rVV10.", "zero_point_term_to_add_eV": {"r²SCAN+rVV10": -0.13}}, {"quantity": "desorption energy of what leaves", "definition": "The energy of the products apart less that of the path's end. It includes the surface's relaxation afterwards, and no barrier to it was searched for.", "eV": {"r²SCAN+rVV10": 0.74, "HSE06-D3(BJ)": 0.79, "rev-vdW-DF2": 0.6, "RPBE": -0.07}, "agreement": "The slab's 3 methods with dispersion agree on the sign, and span 0.19 eV, or 26% of r²SCAN+rVV10's value. RPBE, without dispersion, has the opposite sign to r²SCAN+rVV10.", "zero_point_term_to_add_eV": {"r²SCAN+rVV10": -0.04}}], "notes": ["Where two minima follow each other on the path, the saddle between them wasn't located. They can differ in conformation or in bonding.", "No rate is given, since the barrier or the vibrations that were calculated don't support one.", "rev-vdW-DF2's values are less sure, since the program warned of the path's end (changed spin).", "RPBE's values are less sure, since the program warned of the surface before the step (changed spin)."], "states": {"about": "All of these are r²SCAN+rVV10's, unless a key names another method. An atom's number is its place in the cell, and a bonded neighbour is any atom within about 1.3 times the sum of the covalent radii, which at a saddle can be a mere contact. Energies count from the surface before the step, with any arriving gas far away. An imaginary wavenumber is from DFT's curvature along a direction that the optimiser's model gave, so its size is a lower limit. Stiff vibrations are the harmonic ones above 1300 cm⁻¹, of the atoms around the reacting bonds alone. Atoms' moments are Hirshfeld's. A slab's gap and edges are those of the whole thin slab at its k-points, surface states and underside included, so they aren't the material's own. Those points omit Γ, so they can overstate even the slab's gap, and serve only to compare states. Where a molecule has no bound empty level, its LUMO is a state of its box. The dipole is the whole cell's, and is positive where its positive end is on top.", "in_order": [{"state": "the surface before the step", "is": "a minimum", "energy_eV": 0.0, "lengths_Å": {"H114–In4": 3.24, "C112–H114": 1.1, "In4–C103": 2.22, "In4–C112": 3.07}, "bonded_neighbours_Å": {"In4": "C103 2.22, P13 2.58, P17 2.59, P14 2.62", "C103": "C108 1.52, C104 1.52, C112 1.52, In4 2.22", "C112": "H115 1.09, H114 1.10, H113 1.10, C103 1.52", "H114": "C112 1.10"}, "bader_charges_e": {"In4": 0.99, "C103": -0.21, "C112": 0.03, "H114": -0.04}, "moments_muB": {"cell": 1.0, "P17": 0.24, "P13": 0.23}, "gap_eV": {"r²SCAN+rVV10": 0.06, "HSE06-D3(BJ)": 0.23}, "band_edges_from_the_vacuum_eV": {"HSE06-D3(BJ)": {"highest_filled": -4.82, "lowest_empty": -4.59}}, "dipole_e_Å": -0.06}, {"state": "the path's start", "is": "a minimum", "energy_eV": -0.09, "lengths_Å": {"H114–In4": 3.37, "C112–H114": 1.09, "In4–C103": 2.69, "In4–C112": 3.32}, "bonded_neighbours_Å": {"In4": "P13 2.52, P17 2.52, P14 2.61, C103 2.69", "C103": "C112 1.49, C108 1.49, C104 1.49, In4 2.69", "C112": "H115 1.09, H114 1.09, H113 1.10, C103 1.49", "H114": "C112 1.09"}, "bader_charges_e": {"In4": 0.87, "C103": -0.09, "C112": 0.02, "H114": 0.0}, "moments_muB": {"cell": 1.0, "C103": 0.48}, "gap_eV": {"r²SCAN+rVV10": 0.73, "HSE06-D3(BJ)": 1.1}, "dipole_e_Å": 0.54}, {"state": "intermediate 1", "is": "a minimum", "energy_eV": 0.25, "lengths_Å": {"H114–In4": 2.97, "C112–H114": 1.1, "In4–C103": 3.89, "In4–C112": 3.41}}, {"state": "the saddle", "is": "a saddle", "energy_eV": 1.39, "lengths_Å": {"H114–In4": 1.84, "C112–H114": 1.83, "In4–C103": 4.13, "In4–C112": 3.65}, "angles_deg": {"C112–H114–In4": 166, "C103–In4–H114": 26, "C112–In4–H114": 7}, "imaginary_wavenumber_per_cm": 724, "bonded_neighbours_Å": {"In4": "H114 1.84, P13 2.53, P17 2.59, P14 2.62", "C103": "C112 1.36, C108 1.49, C104 1.49", "C112": "H113 1.08, H115 1.08, C103 1.36", "H114": "In4 1.84"}, "bader_charges_e": {"In4": 0.88, "C103": 0.01, "C112": -0.05, "H114": -0.21}, "moments_muB": {"cell": 1.0, "P17": 0.15, "C103": 0.14, "H114": 0.11}, "gap_eV": {"r²SCAN+rVV10": 0.07, "HSE06-D3(BJ)": 0.19}, "dipole_e_Å": 0.25}, {"state": "the path's end", "is": "a minimum", "energy_eV": 0.52, "lengths_Å": {"H114–In4": 1.75, "C112–H114": 4.01, "In4–C103": 4.92, "In4–C112": 4.52}, "bonded_neighbours_Å": {"In4": "H114 1.75, P17 2.57, P13 2.58, P14 2.61", "C103": "C112 1.35, C108 1.49, C104 1.49", "C112": "H115 1.08, H113 1.09, C103 1.35, In6 2.66", "H114": "In4 1.75"}, "bader_charges_e": {"In4": 0.96, "C103": -0.02, "C112": -0.15, "H114": -0.38}, "moments_muB": {"cell": 1.0, "P17": 0.34, "P13": 0.22}, "gap_eV": {"r²SCAN+rVV10": 0.11, "HSE06-D3(BJ)": 0.38}, "dipole_e_Å": 0.33, "other_bonds_since_the_reactants": "In6–C112 formed"}, {"state": "the surface after the step", "is": "a minimum", "lengths_Å": {"H114–In4": 1.74}, "stiff_vibrations_per_cm": [1739], "bonded_neighbours_Å": {"In4": "H114 1.74, P13 2.58, P17 2.58, P14 2.62", "H114": "In4 1.74"}, "bader_charges_e": {"In4": 0.97, "H114": -0.36}, "moments_muB": {"cell": 1.0, "P17": 0.28, "P13": 0.26}, "gap_eV": {"r²SCAN+rVV10": 0.09, "HSE06-D3(BJ)": 0.33}, "band_edges_from_the_vacuum_eV": {"HSE06-D3(BJ)": {"highest_filled": -4.88, "lowest_empty": -4.55}}, "dipole_e_Å": -0.1}, {"state": "the leaving gas", "is": "a molecule of C₄H₈", "bonded_neighbours_Å": {"C103": "C112 1.33, C104 1.50, C108 1.50", "C112": "H115 1.08, H113 1.08, C103 1.33"}, "bader_charges_e": {"C103": -0.01, "C112": -0.05}, "homo_lumo_gap_eV": {"r²SCAN+rVV10": 5.8, "HSE06-D3(BJ)": 6.16}}]}, "structures": {"about": "Positions in Å of the reacting groups and the atoms that hold them, with the vacuum along +z. The slab is periodic in its plane, so two bonded atoms may be printed a cell apart. The minima and saddles are r²SCAN+rVV10's.", "the path's start": "In4 9.77 4.16 17.96; In6 13.12 6.08 17.78; P13 10.67 1.82 17.71; P14 7.19 4.16 17.59; P17 10.67 6.51 17.71; C103 9.60 4.18 20.65; C104 11.05 4.24 20.99; H105 11.17 4.22 22.08; H106 11.60 3.37 20.60; H107 11.52 5.15 20.63; C108 8.81 5.42 20.88; H109 8.73 5.60 21.97; H110 9.28 6.30 20.44; H111 7.79 5.34 20.49; C112 8.91 2.88 20.90; H113 8.78 2.73 21.98; H114 7.91 2.86 20.45; H115 9.47 2.02 20.51", "the saddle": "In4 9.77 4.18 18.24; In6 13.11 6.12 17.77; P13 10.65 1.87 17.70; P14 7.21 4.17 17.62; P17 10.67 6.54 17.67; C103 10.40 6.84 21.34; C104 11.82 7.29 21.19; H105 12.08 8.00 21.98; H106 12.52 6.45 21.23; H107 11.95 7.82 20.24; C108 9.36 7.88 21.11; H109 9.53 8.75 21.76; H110 9.42 8.26 20.08; H111 8.35 7.50 21.27; C112 10.08 5.55 21.60; H113 9.06 5.27 21.83; H114 9.84 4.67 20.01; H115 10.85 4.83 21.84", "the path's end": "In4 9.63 4.15 18.51; In6 13.17 6.13 18.01; P13 10.69 1.94 17.70; P14 7.18 4.16 17.61; P17 10.71 6.30 17.61; C103 12.72 7.11 20.93; C104 13.62 8.27 21.19; H105 13.50 8.61 22.22; H106 14.67 8.03 21.02; H107 13.35 9.12 20.56; C108 11.26 7.40 21.00; H109 11.02 7.89 21.94; H110 10.97 8.09 20.20; H111 10.66 6.49 20.90; C112 13.21 5.88 20.66; H113 12.54 5.03 20.59; H114 9.58 4.20 20.25; H115 14.27 5.68 20.68"}, "notes_on_the_results": {"doubts": ["In4–C103 parted between the path's start and intermediate 1, where no saddle was located, so the saddles given are those of other parts of the step."]}, "run_times": ["relaxations with the learned potential PET-MAD and D3(BJ) (115 atoms): 51 s on 8 vCPUs (Intel Xeon).", "search for the step's paths with the learned potential PET-MAD and D3(BJ) (115 atoms): 6,838 s on 16 vCPUs (AMD EPYC).", "r²SCAN+rVV10 relaxation in our DFT code, with the learned potential PET-MAD choosing the steps, 3 runs (103 to 115 atoms): 332 to 588 s each on 32 vCPUs (AMD EPYC, Intel Xeon).", "r²SCAN+rVV10 single point in our DFT code, with a search for lower electronic states, 7 runs (103 to 115 atoms): 246 to 1,428 s each on 32 vCPUs (AMD EPYC, Intel Xeon).", "r²SCAN+rVV10 search for saddles and their ends in our DFT code, with the learned potential PET-MAD choosing the steps (115 atoms): 6,437 s on 32 vCPUs (AMD EPYC).", "r²SCAN+rVV10 relaxation of a molecule in our DFT code, with the learned potential PET-MAD choosing the steps (12 atoms): 76 s on 8 vCPUs (Intel Xeon).", "r²SCAN+rVV10 single point of a molecule in our DFT code, with a search for lower electronic states (12 atoms): 59 s on 8 vCPUs (AMD EPYC 9755).", "rev-vdW-DF2 single point in our DFT code, with a search for lower electronic states, 2 runs (103 to 115 atoms): 157 to 394 s each on 32 vCPUs (Intel Xeon).", "RPBE single point in our DFT code, with a search for lower electronic states, 2 runs (103 to 115 atoms): 154 to 530 s each on 32 vCPUs (Intel Xeon).", "HSE06-D3(BJ) single point in our DFT code, with a search for lower electronic states (103 atoms): 631 s on 32 vCPUs (Intel Xeon).", "rev-vdW-DF2 single point of a molecule in our DFT code, with a search for lower electronic states (12 atoms): 56 s on 8 vCPUs (Intel Xeon).", "RPBE single point of a molecule in our DFT code, with a search for lower electronic states (12 atoms): 9 s on 8 vCPUs (AMD EPYC 9755).", "HSE06-D3(BJ) single point of a molecule in our DFT code, with a search for lower electronic states (12 atoms): 60 s on 8 vCPUs (Intel Xeon).", "HSE06-D3(BJ) single point in our DFT code, with a search for lower electronic states (115 atoms): 60 s on one H100.", "rev-vdW-DF2 single points on 4 structures in our DFT code, with a search for lower electronic states (115 atoms): 1,053 s on 32 vCPUs (Intel Xeon).", "RPBE single points on 4 structures in our DFT code, with a search for lower electronic states (115 atoms): 1,719 s on 32 vCPUs (Intel Xeon).", "HSE06-D3(BJ) single points on 4 structures in our DFT code, with a search for lower electronic states (115 atoms): 171 s on one H100.", "r²SCAN+rVV10 force constants by finite differences in our DFT code, 5 runs (103 to 115 atoms): 1,101 to 8,870 s each on 32 vCPUs (AMD EPYC, Intel Xeon).", "r²SCAN+rVV10 force constants by finite differences in our DFT code (12 atoms): 392 s on 8 vCPUs (Intel Xeon)."]}